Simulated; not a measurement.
{"formula": "BaCuTiS3", "space_group": "Cmcm", "property": "electronic permittivity and Born charges", "method": {"name": "HSE06 perturbation theory, with the ions held, on the structure from r²SCAN, in its magnetic order", "program": "dft", "known_error": "In our tests of HSE06 on 15 magnetic insulators, beside four in which it gave no value or didn't finish, the electronic permittivity was typically 6% from the measured one, and no crystal's mean error was much over 10%, except in two compounds of Eu, whose values were 20 and 51% too high."}, "notes": ["The indices and the reflectance, at normal incidence, hold well below the gap and above the vibrations, and the polarisability is by Clausius and Mossotti's relation. A single permittivity is a mean over directions, and the single index and the reflectance follow from the mean electronic permittivity. The principal indices are listed lowest first, and the birefringence is their spread.", "Tensors have x along a and y in the plane of a and b, and a Born tensor is that of the atom at its site's listed position, with a row for each direction of the field. An element's sites are numbered in the structure's order.", "The structure's stability wasn't tested in HSE06.", "The remaining notes are on the crystal's structure and ground state.", "r²SCAN can choose the wrong magnetic order, or give one to a crystal that really has none."], "caution": "Some of these results are doubtful; see the notes after them.", "structure": {"cell": {"a": 3.868, "b": 13.357, "c": 9.533}, "sites": [["Ba", "4c", 0, 0.251, 0.25], ["Cu", "4c", 0, 0.5306, 0.25], ["Ti", "4a", 0, 0, 0], ["S", "4c", 0, 0.9366, 0.25], ["S", "8f", 0, 0.3767, 0.5497]], "relaxed_in": "r²SCAN", "starting_structure": "a calculated one from the Alexandria database"}, "values": {"electronic_permittivity": 7.0, "refractive_index": 2.65, "principal_refractive_indices": [2.423, 2.68, 2.816], "birefringence": 0.393, "reflectance_below_the_gap": 0.204, "electronic_polarisability_Å3_per_formula_unit": 19.6, "electronic_permittivity_tensor": [[7.18, 0, 0], [0, 5.87, 0], [0, 0, 7.93]], "born_charges_e": [{"site": "Ba", "mean": 3.0, "tensor": [[2.51, 0, 0], [0, 3.87, 0], [0, 0, 2.62]]}, {"site": "Cu", "mean": 0.19, "tensor": [[0.19, 0, 0], [0, 0.22, 0], [0, 0, 0.16]]}, {"site": "Ti", "mean": 3.81, "tensor": [[4.32, 0, 0], [0, 1.85, -0.03], [0, -0.35, 5.27]]}, {"site": "S1", "mean": -2.34, "tensor": [[-1.59, 0, 0], [0, -1.58, 0], [0, 0, -3.84]]}, {"site": "S2", "mean": -2.33, "tensor": [[-2.71, 0, 0], [0, -2.18, 0.12], [0, 0.27, -2.11]]}]}, "ground_state": {"method": "r²SCAN", "program": "dft", "energy_above_hull_meV_per_atom": 44, "magnetic_order": "ferromagnetic", "kind_of_order_is_decided_in_this_method": false}, "notes_on_the_results": {"notes": ["Where the gap without exact exchange is narrow or closed, as it is here, HSE06's electronic permittivity can be far off.", "The remaining notes are on the crystal's structure and ground state.", "The magnetic order is undecided, since the lowest states are too close to rank with confidence.", "Without a U, the gap in r²SCAN of a compound with moments on an open d shell can be several times too narrow."]}, "run_times": {"this_property": ["HSE06 single point (12 atoms, 48 k-points, spin-polarised): 66 s on 16 vCPUs (Intel Xeon).", "HSE06 DFPT permittivity and Born charges with their ground state (12 atoms, 48 k-points, further k-points of its own for the field's response, spin-polarised): 10 min on 32 vCPUs (Intel Xeon).", "Together these used 5.6 vCPU-hours."]}}